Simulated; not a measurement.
{"formula": "La3Zn3Ge2", "space_group": "Cmcm", "property": "relaxed structure and formation energy", "method": {"name": "r²SCAN", "program": "dft", "known_error": "On alloys and other crystals with few anions or none in our tests, it missed measured formation enthalpies by 0.05 eV per atom and volumes by 1.5% on average. Its competing phases and elements may have used any of our builds. Put on one zero, their energies agreed within 0.13 meV per atom in nine of ten, but about one magnetic run in fifty ended in another state."}, "notes": ["The hull is built from a list of measured and predicted phases of these elements, in the same method. Most of those were relaxed by a learned potential and then loosely by DFT, which in a few left the potential's cell as it was.", "The states at the Fermi level are averaged over about 0.1 eV.", "A label such as La1 counts that element's sites, in the structure's order.", "The formation energy is relative to double hcp La, hcp Zn and diamond Ge.", "Our list of phases has no other structure of this formula, so none was compared."], "structure": {"cell": {"a": 4.248, "b": 11.644, "c": 15.966}, "sites": [["La", "4c", 0, 0.0596, 0.25], ["La", "8f", 0, 0.3505, 0.0915], ["Zn", "4c", 0, 0.7834, 0.25], ["Zn", "8f", 0, 0.0717, 0.053], ["Ge", "8f", 0, 0.3526, 0.6163]], "relaxed_in": "r²SCAN", "before_relaxation": {"source": "a calculated one from the Alexandria database", "space_group": "Cmcm", "cell": {"a": 4.273, "b": 11.616, "c": 16.01}, "sites": [["La", "4c", 0, 0.0666, 0.25], ["La", "8f", 0, 0.3544, 0.0912], ["Zn", "4c", 0, 0.7918, 0.25], ["Zn", "8f", 0, 0.0756, 0.0523], ["Ge", "8f", 0, 0.3477, 0.6164]]}}, "values": {"formation_energy_eV_per_atom": -0.659, "energy_above_hull_meV_per_atom": 56, "cohesive_energy_eV_per_atom": 3.65, "band_gap_eV": 0.0, "states_at_fermi_level_per_eV_per_atom": 0.59, "unenhanced_sommerfeld_coefficient_mJ_per_K2_per_mol_of_atoms": 1.4, "density_g_per_cm3": 6.38, "volume_Å3_per_atom": 24.68, "magnetic_order": "none", "dimensions_of_bonding": 3, "is_polar": false, "nearest_neighbours_Å": {"Zn–Zn": 2.38, "Zn–Ge": 2.51, "La–Zn": 3.15, "La–Ge": 3.18}, "neighbours": {"La1": "5 Zn (2 at 3.15, 1 at 3.22 and 2 at 3.36 Å), 4 Ge at 3.18 Å and 8 La (4 at 4.11, 2 at 4.23 and 2 at 4.25 Å)", "La2": "4 Ge (2 at 3.20, 1 at 3.32 and 1 at 3.48 Å), 7 Zn at 3.26 to 3.40 Å and 7 La at 4.11 to 4.30 Å", "Zn1": "2 Ge at 2.66 Å (107° apart) and 7 La (1 at 3.22, 2 at 3.36 and 4 at 3.40 Å)", "Zn2": "1 Zn at 2.38 Å, 2 Ge at 2.51 Å and 6 La at 3.15 to 3.39 Å", "Ge": "3 Zn (2 at 2.51 and 1 at 2.66 Å) and 6 La at 3.18 to 3.48 Å"}, "lowest_mixture_of_other_formulas": [{"formula": "La2Zn5Ge", "space_group": "Cmcm", "share_of_atoms": 0.571, "formation_energy_eV_per_atom": -0.537, "structure_is_by_analogy": true}, {"formula": "La4Ge3", "space_group": "I-43d", "share_of_atoms": 0.375, "formation_energy_eV_per_atom": -0.974, "structure_is_by_analogy": true}, {"formula": "LaZnGe", "space_group": "P6_3/mmc", "share_of_atoms": 0.054, "formation_energy_eV_per_atom": -0.802, "structure_is_by_analogy": true}], "energy_above_that_mixture_meV_per_atom": 56}, "notes_on_the_results": {"notes": ["DFT reaches this structure both by itself and after a learned potential has taken the relaxation's first steps. No distortion of lower symmetry was looked for, except any that an order of spins or orbitals brings, so the crystal may be unstable against one.", "No lower state came from starting with parallel or opposed spins. The first, coarse run had moments, which died in the relaxation."]}, "run_times": {"relaxation_and_ground_state": ["The learned potential PET-MAD, first guess at the structure, which DFT may not use (16 atoms): 11 s on 4 vCPUs (Intel Xeon).", "r²SCAN single point, 3 runs (16 atoms): from 25 s (96 k-points, light settings) to 79 s (24 k-points, spin-polarised) on 4 vCPUs (Intel Xeon), summing to 2.8 min.", "r²SCAN single point, 10 runs: from 13 s (16 atoms, 96 k-points, spin-polarised, light settings) to 71 s (32 atoms, 48 k-points, spin-polarised, light settings) on 16 vCPUs, summing to 5.7 min.", "r²SCAN relaxation, 4 runs (16 atoms, spin-polarised): from 31 s (40 k-points, 4 steps) to 94 s (120 k-points, 7 steps) on 16 vCPUs (AMD EPYC), summing to 3.9 min.", "r²SCAN single point with band energies (16 atoms, 120 k-points, bands at 130 k-points): 33 s on 16 vCPUs (AMD EPYC).", "Together these used 2.9 vCPU-hours."]}}